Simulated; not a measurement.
{"formula": "MnPt9Ge2", "space_group": "P4/mmm", "property": "Bader charges", "method": {"name": "r²SCAN, with Bader's analysis of the density", "program": "our DFT code", "known_error": "In our tests on over 100 crystals, our DFT code's and VASP's mean charges of an element differed by 0.01 e in the median, and by about 0.3 e at most, in perchlorates, where our DFT code's match a calculation with all the electrons."}, "notes": ["Sites are numbered by element in the order of the structure's list, and are given only where an element's atoms differ by 0.05 e or more.", "A Bader charge is not an oxidation state: in a salt it's usually smaller, and in an alloy it also counts how the atoms share the space.", "Our own script averages the atoms' charges, and gives any maximum of the density on a bond between two like atoms of a non-metal or metalloid to those atoms.", "Electrons between the atoms, as in an electride, count as an atom's unless the density has a maximum there.", "The values leave out spin–orbit coupling.", "The remaining notes are on the crystal's structure and ground state.", "r²SCAN can give a metal moments that are too large, or that the real one lacks, and can choose the wrong order."], "structure": {"cell": {"a": 3.917, "c": 11.832}, "sites": [["Mn", "1a", 0, 0, 0], ["Pt", "1c", 0.5, 0.5, 0], ["Pt", "2e", 0, 0.5, 0.5], ["Pt", "2h", 0.5, 0.5, 0.3352], ["Pt", "4i", 0, 0.5, 0.1662], ["Ge", "2g", 0, 0, 0.3253]], "relaxed_in": "r²SCAN", "starting_structure": "a calculated one from the Alexandria database"}, "values": {"mean_charges_e": {"Mn": 1.12, "Pt": -0.3, "Ge": 0.81}, "charges_of_unlike_sites_e": {"Pt1": -0.36, "Pt2": -0.23, "Pt3": -0.28, "Pt4": -0.34}, "mean_basin_volumes_Å3": {"Mn": 9.6, "Pt": 16.5, "Ge": 11.9}}, "ground_state": {"method": "r²SCAN", "program": "our DFT code", "energy_above_hull_meV_per_atom": 65, "magnetic_order": "antiferromagnetic"}, "run_times": {"this_property": ["Our DFT code, r²SCAN single point with Bader charges (24 atoms, 300 k-points, spin-polarised): 2.4 min on 16 vCPUs (Intel Xeon)."]}}